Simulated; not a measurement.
{"formula": "SbO(AsO4)", "space_group": "P2_12_12_1", "property": "band gap", "method": {"name": "HSE06, without phonons or spin–orbit coupling, but for the values that name the coupling", "program": "dft", "known_error": "In our tests on 31 oxides and halides of Zn, Cd, Ga, In, Ge, Sn or Sb, HSE06's gap was nearly always narrower than the measured one, by 0.55 eV on average."}, "notes": ["The change that spin–orbit coupling makes to the gap is from HSE06 made self-consistent with it.", "Coordinates of k are in the reciprocal axes of the conventional cell."], "caution": "The crystal's structure or ground state is in some doubt; see the notes after the results.", "values": {"band_gap_eV": 3.97, "gap_type": "indirect, but nearly direct", "valence_top_at": "zone-boundary point k = (0, 0.5, 0.5)", "conduction_bottom_at": "Γ", "least_direct_gap_eV": 3.99, "least_direct_gap_at": "Γ", "band_gap_with_spin_orbit_eV": 3.97, "least_direct_gap_with_spin_orbit_eV": 4.0}, "structure": {"cell": {"a": 4.923, "b": 8.789, "c": 9.215}, "sites": [["Sb", "4a", 0.1171, 0.152, 0.3972], ["As", "4a", 0.1069, 0.5291, 0.7879], ["O", "4a", 0.0503, 0.5011, 0.9675], ["O", "4a", 0.0797, 0.8243, 0.0283], ["O", "4a", 0.1778, 0.6123, 0.2454], ["O", "4a", 0.1869, 0.0201, 0.8061], ["O", "4a", 0.2226, 0.706, 0.7494]], "relaxed_in": "r²SCAN", "starting_structure": "a calculated one from the Materials Project"}, "ground_state": {"method": "r²SCAN", "program": "dft", "energy_above_hull_meV_per_atom": 0, "band_gap_eV": 2.82, "band_gap_with_spin_orbit_eV": 2.82, "magnetic_order": "none"}, "notes_on_the_results": {"notes": ["The remaining notes are on the crystal's structure and ground state.", "Only estimates put some other structures of this formula higher, so one may still be lower. They rest partly on a stored DFT result in the DFT code's r²SCAN+rVV10, shifted by a fit to the scale of the DFT code's r²SCAN, and partly on a structure that a learned potential relaxed, and DFT didn't."]}, "run_times": {"this_property": ["HSE06 single point with band energies (28 atoms, 45 k-points, bands at 1 k-point): 60 s on 16 vCPUs (AMD EPYC).", "HSE06 single point (28 atoms, 8 k-points): 21 s on 16 vCPUs (AMD EPYC).", "HSE06+SOC single point (28 atoms, 8 k-points): 2.3 min on 16 vCPUs (AMD EPYC).", "Together these used 58 vCPU-minutes."]}}